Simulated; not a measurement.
{"formula": "Cr2P5O16", "space_group": "P2/c", "property": "magnetic ground state among collinear orders", "method": {"name": "r²SCAN+U (U = 1 eV on Cr)", "program": "dft", "known_error": "On oxides and halides with a U in our tests, it told rightly whether a magnet has a net moment or is an antiferromagnet in 158 of 184, missed measured ordered moments by 0.3 μB on average, and gave an order to 10 of 11 that really have none. Its competing phases and elements may have used any of our builds. Put on one zero, their energies agreed within 0.13 meV per atom in nine of ten, but about one magnetic run in fifty ended in another state."}, "notes": ["The moments are spins alone, and a site's is that within a sphere whose radius is about 0.4 of its atom's shortest bond.", "A label such as O1 counts that element's sites, in the structure's order.", "In our tests on oxides, the gap in r²SCAN with a U missed measured ones by 0.5 eV on average, and was about as often too wide as too narrow."], "caution": "Some of these results are doubtful; see the notes after them.", "structure": {"cell": {"a": 4.975, "b": 6.661, "c": 18.643, "beta": 90.76}, "sites": [["Cr", "4g", 0.2454, 0.1815, 0.4072], ["P", "2e", 0, 0.261, 0.25], ["P", "4g", 0.2444, 0.1248, 0.5764], ["P", "4g", 0.2643, 0.4605, 0.1309], ["O", "4g", 0.0454, 0.0502, 0.9294], ["O", "4g", 0.0671, 0.3585, 0.0821], ["O", "4g", 0.1482, 0.1427, 0.3056], ["O", "4g", 0.2046, 0.4107, 0.213], ["O", "4g", 0.2229, 0.3061, 0.633], ["O", "4g", 0.336, 0.2152, 0.5063], ["O", "4g", 0.4342, 0.0227, 0.111], ["O", "4g", 0.4429, 0.4216, 0.3816]], "relaxed_in": "r²SCAN+U (U = 1 eV on Cr)", "starting_structure": "a calculated one from the Materials Project"}, "values": {"magnetic_order": "ferromagnetic", "kind_of_order_is_decided_in_this_method": false, "net_moment_μB_per_formula_unit": 5.0, "magnetisation_T": 0.19, "site_moments_μB": {"Cr": 2.12, "O1": -0.08}, "list_of_orders": [{"order": "parallel spins", "energy_meV_per_magnetic_atom": 0}, {"order": "spins opposed in none of the Cr–Cr pairs at 4.90 Å, none at 6.01 Å, all at 6.32 Å and none at 6.66 Å", "energy_meV_per_magnetic_atom": 0.3}, {"order": "spins opposed in half of the Cr–Cr pairs at 4.90 Å, half at 6.01 Å, none at 6.32 Å and all at 6.66 Å", "energy_meV_per_magnetic_atom": 0.4}, {"order": "spins opposed in none of the Cr–Cr pairs at 4.90 Å, all at 6.01 Å, none at 6.32 Å and all at 6.66 Å", "energy_meV_per_magnetic_atom": 0.6}, {"order": "spins opposed in all of the Cr–Cr pairs at 4.90 Å, all at 6.01 Å, all at 6.32 Å and none at 6.66 Å", "energy_meV_per_magnetic_atom": 57}]}, "ground_state": {"method": "r²SCAN+U", "program": "dft", "energy_above_hull_meV_per_atom": 9}, "notes_on_the_results": {"notes": ["By their coarse meshes of k-points, the list's energies can be several meV off.", "The magnetic order is undecided, since the lowest states are too close to rank with confidence. One of them has opposed spins and no net moment, and the values are for another.", "This is the lowest state found from 19 collinear starts. The list's distances and energies, per Cr, are from rougher runs with fewer k-points, on the structure relaxed from parallel spins. In the rougher runs, an opposed order at +0.6 meV per Cr has a gap in r²SCAN+U that is 0.13 eV wider than parallel spins'. The list leaves out further states, from +0.6 up.", "The electrons with a U may settle in several states, and this is the lowest that a search found in this cell."]}}